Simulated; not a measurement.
{"series": "Wet etching by H₂SO₅, as an oxidant, with 3 further water molecules: Si–CH₂SiH₃, with OH or F on the centre", "what_changes": "the number of F groups on the centre", "about": "These values are gathered from the members' own records, and the series may have further members that aren't given here. A pair of members is compared in the methods that have both. The methods disagree on it if two put it in opposite orders, each by more than any stated margin, and it's otherwise too close to tell if one is within that margin. Signs are counted likewise. A percentage is null where the mean size is within the margin. Agreement between methods doesn't show that they're right.", "quantities": [{"quantity": "the free-energy barrier at 25 °C, in kJ/mol, as the largest rise from the separate reactants, their complex or an intermediate", "methods_and_checks": ["Each cluster is a free molecule, whose name gives the bond that breaks after a dash, or as atoms 1 and 2 of its SMILES, and one step's rate isn't a film's etch rate. The functionals' values are def2-TZVPD single points by PySCF 2.15.1, in SMD water unless another continuum is named, on B3LYP-D4's structures, which a learned potential proposed, and with B3LYP-D4's vibrations. Any CCSD(T) is Psi4 1.11's DLPNO, with MP2's correction to the basis limit and ωB97M-V's solvation. The separate reactants are the cluster alone, and the etchant with its waters, each at 1 mol/L but for water, which is pure. Every method's barrier is along the path whose top is the lowest found by ωB97M-V, though it may start from a minimum beside that path, and every method's highest free energy is on that same path, which needn't be the lowest by the other methods. These calculations missed their check against measurements. ωB97M-V's barriers are 13 kJ/mol (17%) off on average for molecules in water, and order 49 of 53 clearly different pairs rightly, but its differences are about as far off as the measured ones are large. Against films' etch rates it's 27 kJ/mol (30%) off for Si, Ge and their compounds, and 44 (54%) too low for metals' oxides. It orders only 24 of 35 clear pairs of films rightly, and wrongly makes nitride faster than silica in dilute HF, and Ge slower than Si in H₂O₂.", "In our oxidations by peroxides, ωB97M-V is on average 14 kJ/mol (about 12% of the barrier) above CCSD(T) at 100 highest saddles whose O–O is over 1.7 Å, by up to 49, but on average level with it at 292 shorter ones. So a barrier with a long O–O is probably too high, and its choice between two mechanisms with unlike O–O lengths is unreliable.", "The products' complex is the lowest oxidised form that was found, which may lie further steps beyond the last saddle.", "The etchant's parts start together, and the cost of bringing them together from a dilute bath is left out."], "members": [{"member": "Si(OH)₃–CH₂SiH₃", "note": "Oxidation in several steps. Its zero leaves out the coming together of HSO₅⁻ and H₃O⁺ from a dilute bath, whose free energy is +20 kJ/mol by ωB97M-V at 1 mol/L, from three waters round each.", "ωB97M-V": 148.5, "PBE0-D3(BJ)": 126.4, "r²SCAN-D4": 90.1, "LC-ωPBE-D3(BJ)": 167.1, "ωB97M-V in C-PCM": 147.9}, {"member": "Si(OH)₂F–CH₂SiH₃", "note": "Oxidation in several steps. Its zero leaves out the coming together of HSO₅⁻ and H₃O⁺ from a dilute bath, whose free energy is +20 kJ/mol by ωB97M-V at 1 mol/L, from three waters round each.", "ωB97M-V": 141.0, "PBE0-D3(BJ)": 117.5, "r²SCAN-D4": 80.9, "LC-ωPBE-D3(BJ)": 158.1, "ωB97M-V in C-PCM": 147.5}, {"member": "Si(OH)F₂–CH₂SiH₃", "note": "Oxidation in several steps. Its zero leaves out the coming together of HSO₅⁻ and H₃O⁺ from a dilute bath, whose free energy is +20 kJ/mol by ωB97M-V at 1 mol/L, from three waters round each.", "ωB97M-V": 134.1, "PBE0-D3(BJ)": 118.7, "r²SCAN-D4": 87.3, "LC-ωPBE-D3(BJ)": 151.8, "ωB97M-V in C-PCM": 131.8}, {"member": "SiF₃–CH₂SiH₃", "note": "Oxidation in several steps. Its zero leaves out the coming together of HSO₅⁻ and H₃O⁺ from a dilute bath, whose free energy is +20 kJ/mol by ωB97M-V at 1 mol/L, from three waters round each. Its record lists a doubt.", "ωB97M-V": 148.5, "PBE0-D3(BJ)": 125.6, "r²SCAN-D4": 86.3, "LC-ωPBE-D3(BJ)": 167.2, "ωB97M-V in C-PCM": 167.6}], "agreement": {"margin": 4.0, "all methods": {"on_each_member's_sign": {"agree": 4, "disagree": 0}, "on_each_pair's_order": {"agree": 1, "disagree": 1, "too_close_to_tell": 4}}, "PBE0-D3(BJ) against ωB97M-V": {"on_each_member's_sign": {"agree": 4, "disagree": 0}, "on_each_pair's_order": {"agree": 4, "disagree": 0, "too_close_to_tell": 2}, "mean_difference": -21.0, "mean_absolute_difference_as_percent_of_the_mean_size": 14.7, "mean_absolute_difference_in_changes_between_members_as_percent_of_their_mean_size": 49.5}, "r²SCAN-D4 against ωB97M-V": {"on_each_member's_sign": {"agree": 4, "disagree": 0}, "on_each_pair's_order": {"agree": 2, "disagree": 1, "too_close_to_tell": 3}, "mean_difference": -56.9, "mean_absolute_difference_as_percent_of_the_mean_size": 39.8, "mean_absolute_difference_in_changes_between_members_as_percent_of_their_mean_size": 94.5}, "LC-ωPBE-D3(BJ) against ωB97M-V": {"on_each_member's_sign": {"agree": 4, "disagree": 0}, "on_each_pair's_order": {"agree": 5, "disagree": 0, "too_close_to_tell": 1}, "mean_difference": 18.0, "mean_absolute_difference_as_percent_of_the_mean_size": 12.6, "mean_absolute_difference_in_changes_between_members_as_percent_of_their_mean_size": 11.2}, "ωB97M-V in C-PCM against ωB97M-V": {"on_each_member's_sign": {"agree": 4, "disagree": 0}, "on_each_pair's_order": {"agree": 4, "disagree": 0, "too_close_to_tell": 2}, "mean_difference": 5.68, "mean_absolute_difference_as_percent_of_the_mean_size": 5.0, "mean_absolute_difference_in_changes_between_members_as_percent_of_their_mean_size": 140.6}}}, {"quantity": "the path's highest free energy above the separate reactants at 25 °C, in kJ/mol", "methods_and_checks": ["Each cluster is a free molecule, whose name gives the bond that breaks after a dash, or as atoms 1 and 2 of its SMILES, and one step's rate isn't a film's etch rate. The functionals' values are def2-TZVPD single points by PySCF 2.15.1, in SMD water unless another continuum is named, on B3LYP-D4's structures, which a learned potential proposed, and with B3LYP-D4's vibrations. Any CCSD(T) is Psi4 1.11's DLPNO, with MP2's correction to the basis limit and ωB97M-V's solvation. The separate reactants are the cluster alone, and the etchant with its waters, each at 1 mol/L but for water, which is pure. Every method's barrier is along the path whose top is the lowest found by ωB97M-V, though it may start from a minimum beside that path, and every method's highest free energy is on that same path, which needn't be the lowest by the other methods. These calculations missed their check against measurements. ωB97M-V's barriers are 13 kJ/mol (17%) off on average for molecules in water, and order 49 of 53 clearly different pairs rightly, but its differences are about as far off as the measured ones are large. Against films' etch rates it's 27 kJ/mol (30%) off for Si, Ge and their compounds, and 44 (54%) too low for metals' oxides. It orders only 24 of 35 clear pairs of films rightly, and wrongly makes nitride faster than silica in dilute HF, and Ge slower than Si in H₂O₂.", "In our oxidations by peroxides, ωB97M-V is on average 14 kJ/mol (about 12% of the barrier) above CCSD(T) at 100 highest saddles whose O–O is over 1.7 Å, by up to 49, but on average level with it at 292 shorter ones. So a barrier with a long O–O is probably too high, and its choice between two mechanisms with unlike O–O lengths is unreliable.", "The products' complex is the lowest oxidised form that was found, which may lie further steps beyond the last saddle.", "The etchant's parts start together, and the cost of bringing them together from a dilute bath is left out."], "members": [{"member": "Si(OH)₃–CH₂SiH₃", "ωB97M-V": 148.5, "PBE0-D3(BJ)": 126.4, "r²SCAN-D4": 90.1, "LC-ωPBE-D3(BJ)": 167.1, "ωB97M-V in C-PCM": 147.9}, {"member": "Si(OH)₂F–CH₂SiH₃", "ωB97M-V": 141.0, "PBE0-D3(BJ)": 117.5, "r²SCAN-D4": 80.9, "LC-ωPBE-D3(BJ)": 158.1, "ωB97M-V in C-PCM": 147.5}, {"member": "Si(OH)F₂–CH₂SiH₃", "ωB97M-V": 134.1, "PBE0-D3(BJ)": 118.7, "r²SCAN-D4": 87.3, "LC-ωPBE-D3(BJ)": 151.8, "ωB97M-V in C-PCM": 131.8}, {"member": "SiF₃–CH₂SiH₃", "ωB97M-V": 148.5, "PBE0-D3(BJ)": 125.6, "r²SCAN-D4": 86.3, "LC-ωPBE-D3(BJ)": 167.2, "ωB97M-V in C-PCM": 167.6}], "agreement": {"margin": 4.0, "all methods": {"on_each_member's_sign": {"agree": 4, "disagree": 0}, "on_each_pair's_order": {"agree": 1, "disagree": 1, "too_close_to_tell": 4}}, "PBE0-D3(BJ) against ωB97M-V": {"on_each_member's_sign": {"agree": 4, "disagree": 0}, "on_each_pair's_order": {"agree": 4, "disagree": 0, "too_close_to_tell": 2}, "mean_difference": -21.0, "mean_absolute_difference_as_percent_of_the_mean_size": 14.7, "mean_absolute_difference_in_changes_between_members_as_percent_of_their_mean_size": 49.5}, "r²SCAN-D4 against ωB97M-V": {"on_each_member's_sign": {"agree": 4, "disagree": 0}, "on_each_pair's_order": {"agree": 2, "disagree": 1, "too_close_to_tell": 3}, "mean_difference": -56.9, "mean_absolute_difference_as_percent_of_the_mean_size": 39.8, "mean_absolute_difference_in_changes_between_members_as_percent_of_their_mean_size": 94.5}, "LC-ωPBE-D3(BJ) against ωB97M-V": {"on_each_member's_sign": {"agree": 4, "disagree": 0}, "on_each_pair's_order": {"agree": 5, "disagree": 0, "too_close_to_tell": 1}, "mean_difference": 18.0, "mean_absolute_difference_as_percent_of_the_mean_size": 12.6, "mean_absolute_difference_in_changes_between_members_as_percent_of_their_mean_size": 11.2}, "ωB97M-V in C-PCM against ωB97M-V": {"on_each_member's_sign": {"agree": 4, "disagree": 0}, "on_each_pair's_order": {"agree": 4, "disagree": 0, "too_close_to_tell": 2}, "mean_difference": 5.68, "mean_absolute_difference_as_percent_of_the_mean_size": 5.0, "mean_absolute_difference_in_changes_between_members_as_percent_of_their_mean_size": 140.6}}}, {"quantity": "the free energy of the whole reaction with the neutral reagent, between separate molecules with no explicit water at 25 °C, in kJ/mol", "methods_and_checks": ["Each cluster is a free molecule, whose name gives the bond that breaks after a dash, or as atoms 1 and 2 of its SMILES, and one step's rate isn't a film's etch rate. The functionals' values are def2-TZVPD single points by PySCF 2.15.1, in SMD water unless another continuum is named, on B3LYP-D4's structures, which a learned potential proposed, and with B3LYP-D4's vibrations. Any CCSD(T) is Psi4 1.11's DLPNO, with MP2's correction to the basis limit and ωB97M-V's solvation. The separate reactants are the cluster alone, and the etchant with its waters, each at 1 mol/L but for water, which is pure.", "Against eight measured equilibria, ωB97M-V's net reactions are 28 kJ/mol (109%) too favourable for the four in which HF replaces a borate's OH, and 6 (47%) off on average for the rest."], "members": [{"member": "Si(OH)₃–CH₂SiH₃", "ωB97M-V": -329.1, "PBE0-D3(BJ)": -321.5, "r²SCAN-D4": -318.1, "LC-ωPBE-D3(BJ)": -329.5, "CCSD(T)": -334.9, "ωB97M-V in C-PCM": -330.0}, {"member": "Si(OH)₂F–CH₂SiH₃", "ωB97M-V": -321.3, "PBE0-D3(BJ)": -314.5, "r²SCAN-D4": -311.3, "LC-ωPBE-D3(BJ)": -321.9, "CCSD(T)": -328.3, "ωB97M-V in C-PCM": -321.9}, {"member": "Si(OH)F₂–CH₂SiH₃", "ωB97M-V": -318.2, "PBE0-D3(BJ)": -310.9, "r²SCAN-D4": -307.6, "LC-ωPBE-D3(BJ)": -318.4, "CCSD(T)": -325.9, "ωB97M-V in C-PCM": -319.6}, {"member": "SiF₃–CH₂SiH₃", "ωB97M-V": -312.5, "PBE0-D3(BJ)": -305.0, "r²SCAN-D4": -301.5, "LC-ωPBE-D3(BJ)": -312.7, "CCSD(T)": -320.5, "ωB97M-V in C-PCM": -314.4}], "agreement": {"margin": 4.0, "all methods": {"on_each_member's_sign": {"agree": 4, "disagree": 0}, "on_each_pair's_order": {"agree": 5, "disagree": 0, "too_close_to_tell": 1}}, "PBE0-D3(BJ) against ωB97M-V": {"on_each_member's_sign": {"agree": 4, "disagree": 0}, "on_each_pair's_order": {"agree": 5, "disagree": 0, "too_close_to_tell": 1}, "mean_difference": 7.3, "mean_absolute_difference_as_percent_of_the_mean_size": 2.3, "mean_absolute_difference_in_changes_between_members_as_percent_of_their_mean_size": 4.9}, "r²SCAN-D4 against ωB97M-V": {"on_each_member's_sign": {"agree": 4, "disagree": 0}, "on_each_pair's_order": {"agree": 5, "disagree": 0, "too_close_to_tell": 1}, "mean_difference": 10.6, "mean_absolute_difference_as_percent_of_the_mean_size": 3.3, "mean_absolute_difference_in_changes_between_members_as_percent_of_their_mean_size": 6.4}, "LC-ωPBE-D3(BJ) against ωB97M-V": {"on_each_member's_sign": {"agree": 4, "disagree": 0}, "on_each_pair's_order": {"agree": 5, "disagree": 0, "too_close_to_tell": 1}, "mean_difference": -0.35, "mean_absolute_difference_as_percent_of_the_mean_size": 0.1, "mean_absolute_difference_in_changes_between_members_as_percent_of_their_mean_size": 2.6}, "CCSD(T) against ωB97M-V": {"on_each_member's_sign": {"agree": 4, "disagree": 0}, "on_each_pair's_order": {"agree": 5, "disagree": 0, "too_close_to_tell": 1}, "mean_difference": -7.12, "mean_absolute_difference_as_percent_of_the_mean_size": 2.2, "mean_absolute_difference_in_changes_between_members_as_percent_of_their_mean_size": 13.8}, "ωB97M-V in C-PCM against ωB97M-V": {"on_each_member's_sign": {"agree": 4, "disagree": 0}, "on_each_pair's_order": {"agree": 5, "disagree": 0, "too_close_to_tell": 1}, "mean_difference": -1.2, "mean_absolute_difference_as_percent_of_the_mean_size": 0.4, "mean_absolute_difference_in_changes_between_members_as_percent_of_their_mean_size": 8.3}}}]}